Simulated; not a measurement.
{"formula": "Cu2ZnGeSe4", "space_group": "I-4", "property": "relaxed structure and ground state", "method": {"name": "RPBE", "program": "dft", "in_general": "The crystal is relaxed with density functional theory in a plane-wave PAW code, using RPBE, a GGA functional, with spin. DFT starts from a learned potential's guess (PET-MAD or PET-OMat) where that lies near the starting structure, and from the starting structure too where the guess goes far. A few collinear magnetic orders are tried wherever a moment survives, and the relaxation keeps the starting symmetry unless such an order lowers it. All this is at 0 K, for perfectly ordered crystals, without zero-point energy, spin–orbit coupling, a Hubbard U or long-range dispersion forces."}, "structure": {"cell": {"a": 5.74, "c": 11.4}, "sites": [["Cu", "2a", 0, 0, 0], ["Cu", "2c", 0, 0.5, 0.25], ["Zn", "2b", 0, 0, 0.5], ["Ge", "2d", 0, 0.5, 0.75], ["Se", "8g", 0.2453, 0.2451, 0.1256]], "relaxed_in": "RPBE", "starting_structure": "a calculated one from the Open Quantum Materials Database", "before_relaxation": {"space_group": "I-4", "cell": {"a": 5.679, "c": 11.235}, "sites": [["Cu", "2a", 0, 0, 0], ["Cu", "2c", 0, 0.5, 0.25], ["Zn", "2b", 0, 0, 0.5], ["Ge", "2d", 0, 0.5, 0.75], ["Se", "8g", 0.2434, 0.2463, 0.1252]]}}, "values": {"volume_Å3_per_atom": 23.48, "density_g_per_cm3": 5.14, "formation_energy_eV_per_atom": -0.329, "band_gap_eV": 0.0, "magnetic_order": "none"}, "notes_on_the_results": {"notes": ["Relaxed Cu₂ZnGeSe₄: space group I-4, 8 atoms in the primitive cell, 23.48 Å³ per atom, 5.14 g/cm³", "Neighbours: Cu1 has 4 Se at 2.45 Å [CuSe₄ tetrahedron]. Cu2 has 4 Se at 2.48 Å [CuSe₄ tetrahedron]. Zn has 4 Se at 2.52 Å [ZnSe₄ tetrahedron]. Ge has 4 Se at 2.48 Å [GeSe₄ tetrahedron]. Se has 2 Cu at 2.45 and 2.48 Å, 1 Ge at 2.48 Å and 1 Zn at 2.52 Å.", "Formation energy: −0.329 eV per atom, from fcc Cu (space group Fm-3m), hcp Zn (space group P6_3/mmc), Ge (space group Fd-3m) and trigonal Se (space group P3_121).", "Magnetism: no moments. No lower state came from starting with parallel spins.", "Band gap (RPBE): none, or under 0.05 eV, as the valence and conduction bands touch or nearly do. They are at most 0.01 eV apart, and the search goes no further. The density of states at the Fermi level, averaged over about 0.1 eV, is under 0.02 per eV per atom."]}, "run_times": {"this_calculation": ["The learned potential PET-MAD, first guess at the structure, which DFT may not use (8 atoms): 13 s on 4 vCPUs (AMD EPYC).", "RPBE single point, 5 runs (8 atoms): from 7 s (200 k-points, light settings) to 15 s (432 k-points) on 4 vCPUs (AMD EPYC), summing to 57 s.", "RPBE relaxation (8 atoms, 245 k-points, 6 steps): 34 s on 4 vCPUs (AMD EPYC).", "RPBE single point with band energies, 4 runs (8 atoms, 245 k-points): from 14 s (bands at 10 k-points) to 36 s (bands at 150 k-points) on 4 vCPUs (AMD EPYC), summing to 81 s.", "RPBE single point with band energies (8 atoms, 245 k-points, bands at 543 k-points): 26 s on 16 vCPUs (AMD EPYC).", "Together these used 19 vCPU-minutes."]}}